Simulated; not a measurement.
{"formula": "In2O3", "space_group": "Ia-3", "property": "point defect", "of": {"defect": "interstitial As"}, "method": {"name": "r²SCAN supercell at one k-point, searched from several starting structures in PBEsol, relaxed in VASP, given its energies by single points in our DFT code, corrected for its size, and set against HSE06's band edges, with VASP's changes of energy in a larger supercell of 160 atoms", "program": "VASP 6.6.1 for the supercells' structures, with our DFT code for their energies, our DFT code for the band edges and the permittivity, and pydefect 0.10.1 for the correction", "known_error": "This sort of defect wasn't checked systematically, but donors' levels deeper than 0.1 eV were 0.4 eV from measured ones on average, and anion vacancies' 0.6 eV; formation energies were 0.5 eV off for Schottky and Frenkel pairs, nearly all in halides, and a like calculation of neutral oxygen vacancies was 0.8 eV off; those tests had no larger supercell. All those tests but the oxygen vacancies' had VASP's energies for the supercells, and not our DFT code's. The cells weren't relaxed again in our DFT code, which would usually change the energies only slightly. A capture's relaxation and emission peak are more sensitive to that."}, "notes": ["The remaining notes are on the crystal's structure and ground state.", "The gap of an oxide of Zn, Cd, In or tetravalent Sn in r²SCAN is often half the real one."], "caution": "Some of these results are doubtful; see the notes after them.", "values": {"host_band_gap_eV": 2.6, "stable_charges": [5, 3, 2, 1, 0], "transition_levels": [{"charges": "+5/+3", "above_valence_band_eV": 0.61, "below_conduction_band_eV": 1.98}, {"charges": "+3/+2", "above_valence_band_eV": 2.37, "below_conduction_band_eV": 0.23, "kind": "shallow donor"}, {"charges": "+2/+1", "above_valence_band_eV": 2.5, "below_conduction_band_eV": 0.1, "kind": "shallow donor"}, {"charges": "+1/0", "above_valence_band_eV": 2.57, "below_conduction_band_eV": 0.03, "kind": "shallow donor"}], "formation_energy_with_fermi_level_at_valence_band_top_eV": {"+5": null, "+4": -3.56, "+3": -3.17, "+2": -0.8, "+1": 1.69, "0": 4.26}, "formation_energy_with_fermi_level_in_mid_gap_eV": 0.73, "growth_for_these_energies": {"favours_the_defect": "most", "chemical_potentials_from_elements_at_0_K_eV": {"As": 0.0}, "in_equilibrium_with": ["elemental As"]}}, "structure": {"cell": {"a": 10.158}, "sites": [["In", "8a", 0, 0, 0], ["In", "24d", 0.2839, 0, 0.25], ["O", "48e", 0.0954, 0.1402, 0.6321]], "relaxed_in": "r²SCAN", "starting_structure": "a measured one from the Crystallography Open Database"}, "ground_state": {"method": "r²SCAN", "program": "our DFT code", "energy_above_hull_meV_per_atom": 0, "magnetic_order": "none"}, "notes_on_the_results": {"notes": ["Charges from +5 to −3 were calculated, in a supercell of 80 atoms whose images lie 10.2 Å apart. There, at one mean-value k-point, away from Γ, VASP relaxed 33 defect structures with PBEsol, and then, with r²SCAN, the best at each charge that the defect held. A relaxation stops, often at its first step in the second functional, once it is predicted to gain under 4 meV more in the first or 8 meV in the second, and that gain is counted. One that runs out of steps may have up to 50 meV left. The size correction (after Kumagai and Oba) uses a static permittivity of 10.5.", "Aligned by the mean electrostatic potential, HSE06's valence-band top lies 0.72 eV below r²SCAN's, and its conduction-band bottom 0.21 eV above r²SCAN's, whose gap is 1.66 eV with the supercell's settings. Unless it is said below, a deep level stays put while those edges move, so its depth changes by that edge's shift.", "The formation energies and levels are from single points in our DFT code with r²SCAN, at the same k-point, on the structures that VASP relaxed: the perfect cell's and the defect's at charges of +5, +4, +3, +2 and +1. The elements' energies are our DFT code's too, as the chemical potentials are. The structures, the spins, the orbitals that decide which states count, the band masses, the changes in the larger supercell and the relaxation that follows a capture are VASP's. So are r²SCAN's own gap and band edges above. Any other structure's energy is VASP's, plus the two codes' difference at the nearest of those charges.", "With r²SCAN, VASP also relaxed the states that are stable or nearly so in a larger supercell, of 160 atoms whose images lie 14.4 Å apart, and corrected them likewise. That changed their energies by +0.37 eV at +5, −0.27 eV at +4 and +0.01 eV at +3. The results include those changes, while the structures, the relaxation that follows a capture and any other state's energy are the first cell's. Counting from the valence-band top, the first cell alone gave (+5/+3) at 0.79 eV; (+3/+2) shallow, about 0.23 eV from the conduction-band bottom by a hydrogen-like model; (+2/+1) shallow, about 0.1 eV from the conduction-band bottom by a hydrogen-like model; (+1/0) shallow, about 0.026 eV from the conduction-band bottom by a hydrogen-like model. A still larger cell might move (+5/+3) by up to as much again, either way.", "The level (+5/+3) takes more than one electron at once (negative U), and there the charge +4 lies 0.21 eV higher. The level (+3/+2) is shallow: no deeper state of its electron was found by a search that began in PBEsol, and a hydrogen-like model with a calculated band mass of 0.21 free-electron masses binds it by roughly 0.23 eV. The level (+2/+1) is shallow: no deeper state of its electron was found by a search that began in PBEsol, and a hydrogen-like model with a calculated band mass of 0.21 free-electron masses binds it by roughly 0.1 eV. The level (+1/0) is shallow: no deeper state of its electron was found by a search that began in PBEsol, and a hydrogen-like model with a calculated band mass of 0.21 free-electron masses binds it by roughly 0.026 eV.", "At a charge of +3, it has 3 O at 1.82 Å, and one In atom has moved 0.9 Å away from it. At a charge of +5, it has 6 O at 1.85 Å.", "At a charge of +1 it or the atoms near it can rearrange, but the best such structure that was found misses being stable by 0.69 eV where it comes nearest: it has 2 O at 1.84 Å, and one In atom has moved 1.3 Å away from it.", "No figures are given for its capture of an electron at a charge of +5, since the larger supercell changed the energies of the two charges very unequally, but the atoms' relaxation between them was calculated only in the smaller one.", "At a charge of +5 the correction for the cell's size is 4.8 eV. It takes the charge as a point, and hasn't been tested here at so high a charge, so what rests on that state is less sure than usual.", "With the Fermi level less than 1.06 eV above the valence-band top its energy is below zero, so it would form until it had pushed the Fermi level back.", "The size correction reaches 4.8 eV in the first supercell, so the energy at a charge of +5, +4 and +3 is less sure. The level (+5/+3) lies inside r²SCAN's own valence band, and would leave the gap if it moved with that edge to HSE06's. Each charge's spin was chosen at a k-point that splits degenerate levels, and in PBEsol unless another came close there, so a higher one may be the true one. Only its likeliest places were calculated, so a lower one may have been missed. Only the nearest neighbours are listed, so longer bonds may be left out. HSE06 often makes so wide a gap too narrow, by a few tenths of an eV or, in the widest, by over 2 eV, so levels may lie further from one edge or both than is given, and one just inside the true gap may be missed. The edges' error also passes into the formation energies of charged states, and of those with a shallow or localised carrier.", "The functionals r²SCAN, HSE06 and DD-RSH-CAM agree that this defect can turn positive (a donor level), and that it is stable at a charge of +5, +3, +2, +1 and 0. A level counts here however deep it is, and needn't dope the crystal. Of the levels that can be compared, (+5/+3) differs most: r²SCAN, HSE06 and DD-RSH-CAM put it 23%, 31% and 49% of the way up their gaps, and differ by 26% of the gap. These results aren't independent: each hybrid starts from r²SCAN's structures and spins and tries no other charge, and r²SCAN takes HSE06's band edges. The programs differ too, since r²SCAN's energies are our DFT code's and a hybrid's are VASP's, which can account for part of any disagreement. In r²SCAN, the two programs put this defect's levels up to 0.06 eV apart, or 2.2% of the gap.", "This study doesn't settle the formation energy at a charge of +5, so no value is given for it."]}, "run_times": {"this_property": ["Our DFT code, r²SCAN single point, 7 runs: from 7 s (40 atoms, 3×3×3 k-mesh) to 1.7 min (81 atoms, 1 k-point, spin-polarised, charged cell) on 4 vCPUs, summing to 5.5 min.", "Our DFT code, HSE06 single point with band energies (40 atoms, 3×3×3 k-mesh, bands at 4 k-points): 1.7 min on 32 vCPUs (AMD EPYC).", "Our DFT code, r²SCAN single point with band energies (40 atoms, 32 k-points, bands at 4 k-points): 18 s on 4 vCPUs (AMD EPYC).", "Our DFT code, r²SCAN DFPT Γ-point phonons, permittivity and Born charges with their ground state (40 atoms, 3×3×3 k-mesh, further k-points of its own for the field's response): 2.6 min on 16 vCPUs (AMD EPYC).", "pydefect, finite-size charge corrections, 44 runs: 1 to 4 s each on 4 vCPUs, summing to 97 s.", "Its runs, timed or not, include those on the perfect crystal, and any on an element, but not those behind its hull of competing phases."]}}